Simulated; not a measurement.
{"formula": "CrMn5Co2", "space_group": "I4/mmm", "property": "Bader charges", "method": {"name": "r²SCAN, with Bader's analysis of the density", "program": "our DFT code", "known_error": "In our tests on over 100 crystals, our DFT code's and VASP's mean charges of an element differed by 0.01 e in the median, and by about 0.3 e at most, in perchlorates, where our DFT code's match a calculation with all the electrons."}, "notes": ["Sites are numbered by element in the order of the structure's list, and are given only where an element's atoms differ by 0.05 e or more.", "A Bader charge is not an oxidation state: in a salt it's usually smaller, and in an alloy it also counts how the atoms share the space.", "Our own script averages the atoms' charges, and gives any maximum of the density on a bond between two like atoms of a non-metal or metalloid to those atoms.", "Electrons between the atoms, as in an electride, count as an atom's unless the density has a maximum there.", "The remaining notes are on the crystal's structure and ground state.", "r²SCAN puts the magnetic metals Cr, Fe and Co too low in energy beside many of their compounds, so one that has been made can seem unstable, most of all where that element is among its competing phases.", "r²SCAN can give a metal moments that are too large, or that the real one lacks, and can choose the wrong order.", "r²SCAN's large moments on Mn made several metals' volumes over 5% too large in our tests."], "values": {"mean_charges_e": {"Cr": 0.25, "Mn": 0.18, "Co": -0.57}, "charges_of_unlike_sites_e": {"Mn1": 0.09, "Mn2": 0.2}, "mean_basin_volumes_Å3": {"Cr": 12.4, "Mn": 12.4, "Co": 13.9}}, "structure": {"cell": {"a": 5.705, "c": 6.292}, "sites": [["Cr", "2a", 0, 0, 0], ["Mn", "2b", 0, 0, 0.5], ["Mn", "8f", 0.25, 0.25, 0.25], ["Co", "4c", 0, 0.5, 0]], "relaxed_in": "r²SCAN", "starting_structure": "a calculated one from the Alexandria database"}, "ground_state": {"method": "r²SCAN", "program": "our DFT code", "energy_above_hull_meV_per_atom": 39, "magnetic_order": "ferrimagnetic"}, "run_times": {"this_property": ["Our DFT code, r²SCAN single point with Bader charges (8 atoms, 864 k-points, spin-polarised): 85 s on 4 vCPUs (AMD EPYC)."]}}